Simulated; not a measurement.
{"material": "amorphous P₀.₆Zr₀.₄O₂.₃ on monolayer WS₂", "family": "amorphous insulators on monolayer channels", "design": {"channel": "WS2", "host": "P", "guest": "Zr", "share": 0.4, "nitrogen": 0}, "what": "one periodic stack of amorphous P₀.₆Zr₀.₄O₂.₃ and monolayer WS₂, with two interfaces", "formula": "W12Zr15H8O89P22S24", "method": "A stack is periodic, with one perfect trigonal prismatic sheet of 12 formula units between the two faces of a film of the insulator. The film was melted and quenched alone by the learned potential PET-MAD, with every mass set to 25 u, and four hydrogens on each face, which extra anions balance (two H₂O in an oxide). Restraints kept it within 21 Å, the anions apart, and each hydrogen on an anion near its face. That potential, with D3's dispersion, laid the sheet on the film and set the stack's height. Then r²SCAN+rVV10 relaxed its atoms for up to about eight steps at Γ, and r²SCAN at one other k-point lined up the sheet and the film's middle by the potentials at their atoms. The insulator's edges are medians over 6 cells of the glass alone, which PET-MAD quenched and r²SCAN relaxed. They are from PBE0 with 1/ε∞ of exact exchange, in one snapshot of PET-MAD's zero-point and 300 K vibrations. The sheet is cut from the 2H crystal, as r²SCAN+rVV10 relaxes that. Its edges are the free sheet's in HSE06, each moved as spin–orbit coupling moves r²SCAN's. The code is our DFT code, but for the crystal, the spin–orbit shifts and the glass's ε∞, which are VASP's.", "check_against_measurements": {"summary": "This method failed its check, against 20 barriers for holes by photoemission on MoS₂ and WS₂ of one or more layers. A change of insulator was 1.31 eV off (root mean square), where 0.5 was allowed and predicting no change gives 1.28. The values were 1.0 eV off, and the worst, one each of TiO₂ and ZnO, 2.5 eV. Three changes of channel on silica were 0.95 eV off, against 0.57. Six conduction edges by internal photoemission were from 0.4 eV too low to 1.4 eV too high. These figures are from before hydrogen was tethered to the anions in the melt. The channel's gap, which the barrier for electrons subtracts, is unchecked, as are the density, the permittivity and the bonds.", "properties": {}}, "caveats": ["The barriers rest on the dipoles of the film's faces, which the potential and the assumed amount of hydrogen set, and the standard errors leave that out. The potential feels no long-range field, and nothing keeps a film unpolarised. So a stack's barriers are for the film's middle, between faces whose own can differ by 2 eV. An insulator that is grown on a sheet may meet it quite differently, and its screening of the sheet's gap isn't included.", "A stack has a gap if r²SCAN gives it over 0.3 eV at its one k-point. The others are averaged in, and the mean is unsound if they are the majority.", "By our own rule, a cell is partly crystallised if its cations' strongest Bragg peak is over half a perfect crystal's. Glassy ones have 0.15 to 0.4 of it, and some lie between.", "The hybrid's gaps of these glasses can miss those of real films by about 2 eV either way. Silica's is 9.9 eV against a measured 8.9 (Afanas'ev and Stesmans, 2000).", "The quick quench leaves defects in some films, such as molecules of water, or silicon with under four anions."], "this_stack": {"electron_barrier_ev": 1.827, "hole_barrier_ev": 3.664, "r2scan_gap_at_one_k_point_ev": 1.86}, "mean_of_all_stacks": {"electron_barrier_ev": 1.381, "hole_barrier_ev": 4.11, "percent_with_a_gap": 100.0}, "partly_crystallised": false, "strongest_bragg_peak_of_the_cations": 0.193, "closest_pair_across_without_hydrogen": {"atoms": "S–O", "angstrom": 3.01}, "hydrogens_on_no_anion": 0, "oxygens_with_two_or_more_hydrogens": 1, "quench_ps": 14.7, "structure_from_learned_potential": {"lattice_angstrom": [[10.97, 0.0, 0.0], [-5.485, 9.5, 0.0], [0.0, 0.0, 25.417]], "sites_fractional": [["W", 0.1614, 0.6861, 0.0588], ["S", 0.8277, 0.3525, 0.9984], ["S", 0.8286, 0.3525, 0.1206], ["W", 0.3281, 0.0185, 0.0595], ["S", 0.9941, 0.6852, 0.9975], ["S", 0.9955, 0.6867, 0.1203], ["W", 0.1618, 0.1852, 0.0597], ["S", 0.8274, 0.8515, 0.9982], ["S", 0.8284, 0.8521, 0.1211], ["W", 0.3283, 0.5188, 0.0599], ["S", 0.9952, 0.185, 0.9981], ["S", 0.9951, 0.1863, 0.121], ["W", 0.495, 0.8519, 0.0593], ["S", 0.1623, 0.5187, 0.9976], ["S", 0.1612, 0.5202, 0.1197], ["W", 0.4952, 0.3522, 0.0599], ["S", 0.1618, 0.0192, 0.998], ["S", 0.1616, 0.0188, 0.1211], ["W", 0.6615, 0.6852, 0.0599], ["S", 0.3284, 0.3524, 0.9987], ["S", 0.3282, 0.3525, 0.1213], ["W", 0.8283, 0.0184, 0.0597], ["S", 0.4943, 0.6844, 0.9986], ["S", 0.4949, 0.6861, 0.1211], ["W", 0.6614, 0.1846, 0.0596], ["S", 0.3288, 0.8525, 0.9977], ["S", 0.3281, 0.8515, 0.1207], ["W", 0.8284, 0.5196, 0.0598], ["S", 0.4953, 0.1858, 0.9981], ["S", 0.4954, 0.1854, 0.121], ["W", 0.9949, 0.8524, 0.0593], ["S", 0.662, 0.519, 0.9987], ["S", 0.6616, 0.5188, 0.1214], ["W", 0.9952, 0.3522, 0.0592], ["S", 0.662, 0.0184, 0.998], ["S", 0.6616, 0.0184, 0.121], ["P", 0.5154, 0.6496, 0.2781], ["O", 0.3087, 0.4468, 0.8555], ["O", 0.7513, 0.9698, 0.7662], ["Zr", 0.9472, 0.1314, 0.7505], ["O", 0.3437, 0.0489, 0.6455], ["P", 0.2293, 0.8207, 0.7532], ["O", 0.9214, 0.8847, 0.4536], ["O", 0.4893, 0.5504, 0.6644], ["O", 0.8646, 0.9264, 0.8707], ["O", 0.5859, 0.1481, 0.6124], ["Zr", 0.479, 0.2736, 0.6264], ["O", 0.7631, 0.3732, 0.4395], ["O", 0.5834, 0.979, 0.7005], ["P", 0.5444, 0.7255, 0.443], ["Zr", 0.2854, 0.1812, 0.5013], ["O", 0.8441, 0.1805, 0.3753], ["O", 0.2765, 0.2109, 0.8848], ["O", 0.4544, 0.8481, 0.8834], ["O", 0.8056, 0.2934, 0.8777], ["O", 0.2562, 0.0574, 0.4374], ["O", 0.4573, 0.3058, 0.5516], ["O", 0.1929, 0.6538, 0.2939], ["O", 0.4226, 0.4812, 0.7566], ["O", 0.241, 0.8253, 0.6038], ["O", 0.8833, 0.6423, 0.6038], ["O", 0.8008, 0.1251, 0.5916], ["O", 0.45, 0.2857, 0.7122], ["O", 0.1903, 0.226, 0.393], ["Zr", 0.8231, 0.2108, 0.4499], ["O", 0.7833, 0.5834, 0.2496], ["O", 0.471, 0.3211, 0.4501], ["O", 0.5554, 0.9402, 0.5723], ["Zr", 0.8559, 0.6135, 0.7456], ["O", 0.1263, 0.2604, 0.801], ["O", 0.3541, 0.1583, 0.3509], ["P", 0.216, 0.951, 0.6078], ["O", 0.0759, 0.111, 0.5004], ["Zr", 0.2061, 0.4011, 0.429], ["O", 0.515, 0.7618, 0.7554], ["O", 0.0745, 0.729, 0.7538], ["O", 0.999, 0.5669, 0.2255], ["O", 0.4594, 0.8004, 0.4493], ["O", 0.6409, 0.807, 0.3961], ["O", 0.0913, 0.9711, 0.3622], ["P", 0.1893, 0.681, 0.3562], ["O", 0.661, 0.7539, 0.6089], ["O", 0.2427, 0.0239, 0.5549], ["O", 0.063, 0.4138, 0.8551], ["O", 0.4791, 0.7383, 0.3119], ["O", 0.6468, 0.4711, 0.7676], ["O", 0.5202, 0.4496, 0.8915], ["P", 0.8341, 0.4923, 0.6262], ["Zr", 0.8657, 0.8082, 0.6244], ["O", 0.2029, 0.4273, 0.6715], ["O", 0.5797, 0.5651, 0.3102], ["P", 0.0753, 0.5199, 0.2643], ["O", 0.8321, 0.7375, 0.6992], ["O", 0.5417, 0.984, 0.7966], ["O", 0.2712, 0.9769, 0.7555], ["O", 0.6238, 0.7131, 0.4897], ["O", 0.4445, 0.5566, 0.5674], ["O", 0.0236, 0.3466, 0.458], ["O", 0.056, 0.6865, 0.3642], ["O", 0.2126, 0.5183, 0.7765], ["P", 0.2183, 0.1001, 0.3839], ["P", 0.5097, 0.643, 0.6158], ["O", 0.2885, 0.7937, 0.8074], ["Zr", 0.3598, 0.5953, 0.7117], ["P", 0.1783, 0.4105, 0.8186], ["O", 0.6257, 0.7429, 0.8899], ["O", 0.3157, 0.8276, 0.3636], ["O", 0.0433, 0.2232, 0.615], ["O", 0.8713, 0.4036, 0.5948], ["O", 0.7122, 0.5123, 0.5059], ["O", 0.8283, 0.0405, 0.4826], ["O", 0.4078, 0.5569, 0.2392], ["Zr", 0.515, 0.4912, 0.5006], ["Zr", 0.5448, 0.2491, 0.392], ["O", 0.8669, 0.9969, 0.6605], ["O", 0.4231, 0.7144, 0.6377], ["O", 0.9499, 0.6371, 0.4592], ["O", 0.8585, 0.7336, 0.8146], ["O", 0.8928, 0.9095, 0.5508], ["O", 0.2013, 0.5662, 0.3849], ["O", 0.8079, 0.1934, 0.2357], ["Zr", 0.5239, 0.9022, 0.3738], ["O", 0.0851, 0.9086, 0.8622], ["O", 0.839, 0.7547, 0.3255], ["O", 0.5799, 0.091, 0.4079], ["O", 0.0176, 0.9947, 0.7892], ["O", 0.6692, 0.4311, 0.6325], ["P", 0.6539, 0.1007, 0.5695], ["P", 0.9267, 0.9835, 0.4979], ["O", 0.2867, 0.2742, 0.6266], ["Zr", 0.4383, 0.9163, 0.6385], ["P", 0.7952, 0.5241, 0.456], ["O", 0.3018, 0.784, 0.7095], ["O", 0.6792, 0.1684, 0.5173], ["O", 0.1208, 0.1841, 0.7035], ["P", 0.3869, 0.3561, 0.8656], ["O", 0.4112, 0.2967, 0.8086], ["O", 0.0829, 0.9248, 0.6341], ["O", 0.8842, 0.2148, 0.688], ["P", 0.9453, 0.8801, 0.8347], ["P", 0.4192, 0.9122, 0.8399], ["O", 0.3805, 0.025, 0.8528], ["O", 0.4385, 0.5643, 0.4309], ["O", 0.6656, 0.3166, 0.3299], ["P", 0.891, 0.1366, 0.6396], ["Zr", 0.9391, 0.7684, 0.3969], ["O", 0.1521, 0.4606, 0.2325], ["P", 0.1728, 0.2813, 0.6555], ["P", 0.4931, 0.3929, 0.755], ["P", 0.7364, 0.6596, 0.2845], ["O", 0.8823, 0.5113, 0.6852], ["Zr", 0.2342, 0.0694, 0.8201], ["P", 0.5995, 0.9203, 0.7526], ["O", 0.2864, 0.3688, 0.4943], ["O", 0.8789, 0.2467, 0.7928], ["O", 0.6719, 0.744, 0.2518], ["P", 0.9063, 0.3652, 0.83], ["Zr", 0.7835, 0.2349, 0.3104], ["O", 0.7415, 0.5788, 0.4097], ["O", 0.9786, 0.4198, 0.3052], ["O", 0.6127, 0.0216, 0.3053], ["O", 0.9014, 0.4872, 0.8083], ["H", 0.6099, 0.9782, 0.2721], ["H", 0.9148, 0.5754, 0.2383], ["H", 0.8899, 0.2224, 0.2143], ["H", 0.2622, 0.5051, 0.2367], ["H", 0.7577, 0.8448, 0.8783], ["H", 0.55, 0.7649, 0.8854], ["H", 0.7966, 0.3573, 0.9017], ["H", 0.5919, 0.6428, 0.8863]]}, "structure_after_r2scan": {"lattice_angstrom": [[10.97, 0.0, 0.0], [-5.485, 9.5, 0.0], [0.0, 0.0, 25.417]], "sites_fractional": [["W", 0.1335, 0.7226, 0.0588], ["S", 0.8002, 0.3898, 0.9978], ["S", 0.8006, 0.3884, 0.1209], ["W", 0.3003, 0.0556, 0.0591], ["S", 0.966, 0.7226, 0.9975], ["S", 0.9677, 0.7226, 0.1214], ["W", 0.1343, 0.222, 0.059], ["S", 0.7995, 0.8885, 0.9985], ["S", 0.8007, 0.8898, 0.1218], ["W", 0.3005, 0.5555, 0.0591], ["S", 0.9669, 0.2215, 0.9973], ["S", 0.9682, 0.2228, 0.1205], ["W", 0.4668, 0.8888, 0.0591], ["S", 0.1341, 0.5559, 0.9969], ["S", 0.1342, 0.5566, 0.12], ["W", 0.4677, 0.3892, 0.0594], ["S", 0.1327, 0.0543, 0.9975], ["S", 0.1342, 0.056, 0.1211], ["W", 0.6336, 0.7224, 0.0603], ["S", 0.3012, 0.3889, 0.9973], ["S", 0.3006, 0.3888, 0.1208], ["W", 0.7999, 0.0555, 0.0595], ["S", 0.4679, 0.722, 0.9981], ["S", 0.4658, 0.7224, 0.1214], ["W", 0.6333, 0.2216, 0.0593], ["S", 0.3005, 0.8892, 0.9971], ["S", 0.3, 0.8887, 0.1208], ["W", 0.8006, 0.5563, 0.0598], ["S", 0.4673, 0.2224, 0.9975], ["S", 0.4672, 0.222, 0.121], ["W", 0.9668, 0.8889, 0.0597], ["S", 0.635, 0.5575, 0.9986], ["S", 0.6337, 0.5552, 0.1219], ["W", 0.9676, 0.3892, 0.0589], ["S", 0.6336, 0.0552, 0.9973], ["S", 0.6326, 0.0549, 0.121], ["P", 0.5323, 0.6456, 0.277], ["O", 0.317, 0.4451, 0.8541], ["O", 0.7595, 0.9612, 0.7666], ["Zr", 0.9556, 0.1264, 0.7531], ["O", 0.351, 0.0404, 0.6459], ["P", 0.2346, 0.81, 0.7533], ["O", 0.9326, 0.8723, 0.4535], ["O", 0.4967, 0.5434, 0.6642], ["O", 0.8716, 0.9132, 0.8735], ["O", 0.592, 0.1377, 0.6117], ["Zr", 0.4848, 0.2641, 0.6259], ["O", 0.7727, 0.3594, 0.4395], ["O", 0.5928, 0.9683, 0.6995], ["P", 0.56, 0.7168, 0.4415], ["Zr", 0.2924, 0.1727, 0.5005], ["O", 0.8136, 0.1281, 0.3727], ["O", 0.2813, 0.2076, 0.8839], ["O", 0.4642, 0.8395, 0.8825], ["O", 0.8191, 0.2856, 0.882], ["O", 0.2623, 0.0445, 0.4377], ["O", 0.4636, 0.2973, 0.5513], ["O", 0.2077, 0.6385, 0.2953], ["O", 0.4191, 0.4662, 0.754], ["O", 0.2484, 0.8174, 0.6038], ["O", 0.8942, 0.6319, 0.605], ["O", 0.807, 0.1145, 0.5925], ["O", 0.4591, 0.276, 0.7119], ["O", 0.1991, 0.2145, 0.3938], ["Zr", 0.8205, 0.1882, 0.4475], ["O", 0.7832, 0.5532, 0.2527], ["O", 0.4771, 0.3104, 0.45], ["O", 0.5632, 0.9302, 0.5719], ["Zr", 0.861, 0.6032, 0.7473], ["O", 0.133, 0.2607, 0.8002], ["O", 0.3619, 0.1474, 0.3508], ["P", 0.2236, 0.9431, 0.6079], ["O", 0.0826, 0.101, 0.5004], ["Zr", 0.2146, 0.3905, 0.4285], ["O", 0.5235, 0.7514, 0.7547], ["O", 0.0809, 0.7106, 0.7526], ["O", 0.0078, 0.5593, 0.2305], ["O", 0.4773, 0.7938, 0.4468], ["O", 0.66, 0.7974, 0.3953], ["O", 0.0997, 0.9601, 0.3617], ["P", 0.2101, 0.6749, 0.3567], ["O", 0.6692, 0.7443, 0.6085], ["O", 0.2513, 0.0174, 0.5553], ["O", 0.0725, 0.4151, 0.8546], ["O", 0.5096, 0.7472, 0.309], ["O", 0.6492, 0.469, 0.7672], ["O", 0.5268, 0.4443, 0.8903], ["P", 0.8393, 0.4808, 0.6273], ["Zr", 0.874, 0.7977, 0.6248], ["O", 0.2083, 0.4199, 0.6705], ["O", 0.5895, 0.5584, 0.3119], ["P", 0.0836, 0.5065, 0.2663], ["O", 0.8406, 0.7276, 0.6993], ["O", 0.5477, 0.9739, 0.7949], ["O", 0.2705, 0.9642, 0.7557], ["O", 0.6364, 0.7043, 0.4894], ["O", 0.4532, 0.5471, 0.5669], ["O", 0.0235, 0.3224, 0.4504], ["O", 0.0788, 0.6842, 0.3658], ["O", 0.2212, 0.5185, 0.7758], ["P", 0.2266, 0.0884, 0.3839], ["P", 0.5176, 0.6345, 0.6152], ["O", 0.2953, 0.7854, 0.8074], ["Zr", 0.3645, 0.5882, 0.7108], ["P", 0.1862, 0.4105, 0.818], ["O", 0.6336, 0.7339, 0.8902], ["O", 0.34, 0.8192, 0.3624], ["O", 0.0491, 0.213, 0.6155], ["O", 0.8758, 0.3902, 0.5965], ["O", 0.7202, 0.4981, 0.5055], ["O", 0.834, 0.0247, 0.4823], ["O", 0.4186, 0.552, 0.2407], ["Zr", 0.525, 0.4827, 0.5], ["Zr", 0.5516, 0.2383, 0.3917], ["O", 0.8729, 0.984, 0.6591], ["O", 0.4299, 0.7058, 0.6361], ["O", 0.9583, 0.6231, 0.4587], ["O", 0.8699, 0.7288, 0.8139], ["O", 0.902, 0.8966, 0.5503], ["O", 0.2179, 0.5591, 0.3866], ["O", 0.8149, 0.1953, 0.2336], ["Zr", 0.5519, 0.9029, 0.3718], ["O", 0.0946, 0.8984, 0.8624], ["O", 0.8533, 0.7374, 0.3246], ["O", 0.5764, 0.0774, 0.4118], ["O", 0.0261, 0.9928, 0.7923], ["O", 0.6741, 0.4229, 0.6306], ["P", 0.6618, 0.0907, 0.5694], ["P", 0.9351, 0.9706, 0.4974], ["O", 0.2931, 0.266, 0.627], ["Zr", 0.4459, 0.9073, 0.6383], ["P", 0.8037, 0.5101, 0.4556], ["O", 0.3111, 0.7779, 0.7093], ["O", 0.6892, 0.1583, 0.5171], ["O", 0.1268, 0.1769, 0.7041], ["P", 0.3928, 0.3522, 0.8649], ["O", 0.417, 0.2902, 0.8078], ["O", 0.0909, 0.9176, 0.6344], ["O", 0.889, 0.2012, 0.6889], ["P", 0.9539, 0.8732, 0.8364], ["P", 0.4279, 0.9031, 0.8394], ["O", 0.392, 0.0184, 0.8521], ["O", 0.4538, 0.5554, 0.43], ["O", 0.6813, 0.3104, 0.3324], ["P", 0.8972, 0.1247, 0.6403], ["Zr", 0.9514, 0.7562, 0.3963], ["O", 0.1571, 0.448, 0.2319], ["P", 0.1787, 0.2731, 0.6559], ["P", 0.4961, 0.3838, 0.7542], ["P", 0.7453, 0.6409, 0.285], ["O", 0.8807, 0.4952, 0.6868], ["Zr", 0.2447, 0.0609, 0.8223], ["P", 0.6077, 0.91, 0.7522], ["O", 0.2942, 0.3606, 0.4943], ["O", 0.8839, 0.239, 0.7952], ["O", 0.6892, 0.7279, 0.2502], ["P", 0.911, 0.3574, 0.8328], ["Zr", 0.7901, 0.2228, 0.3083], ["O", 0.7503, 0.5644, 0.4092], ["O", 0.9907, 0.4052, 0.3084], ["O", 0.5949, 0.0249, 0.3021], ["O", 0.898, 0.4745, 0.8104], ["H", 0.5708, 0.9794, 0.2685], ["H", 0.9158, 0.5561, 0.2421], ["H", 0.8882, 0.1993, 0.2114], ["H", 0.2641, 0.4911, 0.2361], ["H", 0.7606, 0.8278, 0.8812], ["H", 0.5589, 0.7584, 0.8874], ["H", 0.8157, 0.3449, 0.91], ["H", 0.5989, 0.6329, 0.8888]]}, "definitions": "The barrier for holes is the channel's valence edge less the insulator's, and that for electrons is the insulator's conduction edge less the channel's. By our own rule, the glass's valence edge passes over one filled level for every 20 anions, which in oxides usually puts it 0.2 to 0.7 eV under the highest, and with nitrogen can put it further. Its conduction edge passes over up to as many empty levels that are spread over fewer than ten atoms.", "run_times": ["r²SCAN and HSE06 on the channel in our DFT code, 2 runs (3 to 12 atoms): 22 to 28 s each on 16 vCPUs (AMD EPYC, Intel Xeon).", "melt, quench and vibrations of the glass with PET-MAD, 6 runs (99 atoms): 1,820 to 2,513 s each on 4 vCPUs (AMD EPYC).", "r²SCAN relaxation of the glass in our DFT code, 6 runs (99 atoms): 142 to 941 s each on 16 vCPUs (AMD EPYC, Intel Xeon).", "levels of the glass in our DFT code, once with HSE06 and twice with dielectric-dependent PBE0, 6 runs (99 atoms): 174 to 318 s each on 16 vCPUs (AMD EPYC).", "melt and quench of the film with PET-MAD, 16 runs (134 atoms): 1,453 to 2,413 s each on 4 vCPUs (AMD EPYC, Intel Xeon).", "relaxation of the sheet on the film with PET-MAD and D3, 16 runs (170 atoms): 520 to 1,025 s each on 4 vCPUs (AMD EPYC).", "r²SCAN+rVV10 relaxation of the stack in our DFT code, 16 runs (170 atoms): 60 to 242 s each on 16 vCPUs (AMD EPYC, Intel Xeon)."]}